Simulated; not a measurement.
{"formula": "Y3PdAl2", "space_group": "P4/mmm", "property": "optical response and colour of a metal", "method": {"name": "r²SCAN", "program": "dft", "known_error": "In our tests on 21 metals, its reflectance near 633 nm missed the measured one by 4 percentage points in the median, but by 19 to 28 in copper, TiN and AuAl₂, and in an earlier test by 38 in VN."}, "notes": ["The spectrum is that of independent particles, without local fields or spin–orbit coupling. The free electrons' damping isn't calculated, but taken as 0.1 eV. The transitions between bands are smeared by 0.1 eV, and their lifetimes, which would smooth peaks and dips, are left out.", "A reflectance is a flat surface's at normal incidence, and the colour is that of its mirror reflection in daylight. They and ε are means over polarisations. The film is free-standing and has that mean ε, and the sunlight is AM1.5G. The sphere is far smaller than the wavelength, and a value for a range is a mean over photon energy.", "The lowest plasmon is taken as the first energy at which ε₁ rises through zero with an ε₂ under 2, or under 5 if that zero is sharp. The strongest peak of energy loss can lie far higher. Over 8 eV ε₁ often grazes zero, so the plasmon can be many eV wide, and another zero could have counted. Its energy hasn't been tested against measurement."], "structure": {"cell": {"a": 3.563, "c": 10.773}, "sites": [["Y", "1a", 0, 0, 0], ["Y", "2g", 0, 0, 0.3427], ["Pd", "1d", 0.5, 0.5, 0.5], ["Al", "2h", 0.5, 0.5, 0.1703]], "relaxed_in": "r²SCAN", "starting_structure": "a calculated one from the Alexandria database"}, "values": {"unscreened_plasma_energy_of_free_electrons_eV": 3.39, "least_unscreened_plasma_energy_over_polarisations_eV": 3.02, "polarisation_of_plasmon_and_onset": "across c", "lowest_plasmon_eV": 12.91, "interband_onset_eV": null, "reflectance_percent": {"450 nm": 52, "550 nm": 57, "633 nm": 58, "650 nm": 58}, "permittivity_at_633_nm": {"ε1": -0.7, "ε2": 24}, "interband_ε2": {"0.5 eV": 32, "0.75 eV": 34, "1 eV": 40, "1.25 eV": 25, "1.5 eV": 25, "2 eV": 24, "3 eV": 13, "5 eV": 6.8}, "plasmonic_quality_−ε1/ε2_at_633_nm": 0.03, "colour_CIELAB": {"L*": 80, "a*": -1, "b*": 4, "C*": 4}, "sunlight_absorbed_by_an_opaque_piece_percent": 43, "daylight_through_a_10_nm_film_percent": 21, "width_of_hyperbolic_range_eV": 0.0, "absorption_of_a_small_sphere_in_water_um2_per_um3": {"400 to 700 nm": 16, "700 to 1350 nm": 4.8}, "mean_interband_ε2_from_800_to_2500_nm": 32}, "ground_state": {"method": "r²SCAN", "program": "dft", "energy_above_hull_meV_per_atom": 42, "magnetic_order": "none"}, "notes_on_the_results": {"notes": ["The free electrons' plasma energy is 3.39 eV (3.6 across c and 3.0 along c). The plasmon is given for light polarised across c, where the crystal conducts best. That polarisation's ε₁ first rises through zero at 0.63 eV, but with an ε₂ of 30 that is too damped to count as a plasmon. The lowest zero that is sharp, or has little loss, is the plasmon at 12.91 eV.", "Up to 8 eV, the mean ε₂ of the transitions between bands has a local peak of 40 at 0.9 eV. For light polarised across c, the ε₂ of the transitions between bands is already over 1 at 0.3 eV, the lowest energy that is looked at, so no onset is given. A clear window, in which it stays under 1 just above the plasmon, is looked for only where the plasmon lies under 5 eV.", "At 633 nm, by axis, ε is 1.8 + 25i across c and −5.7 + 23i along c. Depending on the polarisation, it reflects 56% across c and 61% along c, a contrast of 4 points by the unrounded values.", "The absorption of a small sphere of it in water has no strong, clear peak between 0.5 and 5 eV, but rises to 78 μm² per μm³ by 5 eV. The sphere's plasmon needs ε₁ near −3.5 and a small ε₂.", "From 1.51 eV to 2.08 eV, ε₁ is negative for one polarisation and positive for another, and that is the widest of several such stretches. But to count as hyperbolic it has to be larger in size than ε₂ in both, and no such range is 0.05 eV wide. Within that stretch it comes nearest at 1.81 eV, where ε is 5.2 + 26i across c and −4.7 + 25i along c."]}, "run_times": {"this_property": ["r²SCAN single point with independent-particle optics (6 atoms, 432 k-points, 90 bands, k·p interpolation between the k-points): 44 s on 4 vCPUs (AMD EPYC)."]}}